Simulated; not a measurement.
{"formula": "Cs4Ge(P2Se6)2", "space_group": "Pca2_1", "property": "relaxed structure and ground state", "method": {"name": "optB86b-vdW", "program": "VASP 6.6.1", "in_general": "The crystal is relaxed with density functional theory in VASP, a plane-wave PAW code, using optB86b-vdW, a nonlocal van der Waals functional, with spin. DFT starts from a learned potential's guess (PET-MAD or PET-OMat) where that lies near the starting structure, and from the starting structure too where the guess goes far. A few collinear magnetic orders are tried wherever a moment survives, and the relaxation keeps the starting symmetry unless such an order lowers it. All this is at 0 K, for perfectly ordered crystals, without zero-point energy, spin–orbit coupling or a Hubbard U. VASP gives the energies, forces and stresses, and our own optimiser moves the atoms and the cell, with the stress corrected for the finite cutoff."}, "values": {"volume_Å3_per_atom": 31.37, "density_g_per_cm3": 4.22, "formation_energy_eV_per_atom": -0.576, "band_gap_eV": 1.08, "least_direct_gap_eV": 1.08, "magnetic_order": "none"}, "structure": {"cell": {"a": 14.24, "b": 7.524, "c": 24.599}, "sites": [["Cs", "4a", 0.0359, 0.237, 0], ["Cs", "4a", 0.1218, 0.2723, 0.3922], ["Cs", "4a", 0.1723, 0.6829, 0.1269], ["Cs", "4a", 0.1825, 0.7154, 0.7658], ["Ge", "4a", 0.0782, 0.1638, 0.6916], ["P", "4a", 0.0447, 0.728, 0.3047], ["P", "4a", 0.1037, 0.224, 0.838], ["P", "4a", 0.1072, 0.3376, 0.556], ["P", "4a", 0.2074, 0.1088, 0.5758], ["Se", "4a", 0.0189, 0.7547, 0.0156], ["Se", "4a", 0.056, 0.953, 0.2395], ["Se", "4a", 0.0573, 0.4771, 0.2608], ["Se", "4a", 0.0693, 0.443, 0.643], ["Se", "4a", 0.103, 0.9298, 0.6269], ["Se", "4a", 0.1078, 0.9715, 0.8794], ["Se", "4a", 0.1379, 0.4606, 0.8839], ["Se", "4a", 0.1395, 0.7793, 0.3707], ["Se", "4a", 0.1813, 0.1939, 0.1305], ["Se", "4a", 0.1897, 0.5418, 0.5167], ["Se", "4a", 0.1986, 0.2177, 0.7586], ["Se", "4a", 0.2427, 0.9864, 0.4996]], "relaxed_in": "optB86b-vdW", "starting_structure": "a measured one from the Crystallography Open Database", "before_relaxation": {"space_group": "Pca2_1", "cell": {"a": 14.327, "b": 7.62, "c": 24.63}, "sites": [["Cs", "4a", 0.0363, 0.2344, 0], ["Cs", "4a", 0.1244, 0.2697, 0.3919], ["Cs", "4a", 0.1746, 0.6824, 0.1248], ["Cs", "4a", 0.1786, 0.7171, 0.7658], ["Ge", "4a", 0.0769, 0.171, 0.6918], ["P", "4a", 0.0463, 0.7279, 0.3031], ["P", "4a", 0.0986, 0.227, 0.8364], ["P", "4a", 0.107, 0.3333, 0.557], ["P", "4a", 0.2048, 0.1121, 0.5775], ["Se", "4a", 0.016, 0.7567, 0.0166], ["Se", "4a", 0.0549, 0.942, 0.2383], ["Se", "4a", 0.0585, 0.4813, 0.2611], ["Se", "4a", 0.0685, 0.4373, 0.6419], ["Se", "4a", 0.1035, 0.9426, 0.6289], ["Se", "4a", 0.1048, 0.9812, 0.8769], ["Se", "4a", 0.1333, 0.4567, 0.8819], ["Se", "4a", 0.1405, 0.7816, 0.3674], ["Se", "4a", 0.1859, 0.1972, 0.1306], ["Se", "4a", 0.1874, 0.5293, 0.5173], ["Se", "4a", 0.1914, 0.2223, 0.7592], ["Se", "4a", 0.2369, 0.982, 0.5041]]}}, "measured": ["The calculation began from the structure of COD 4119043 (Morris et al., Journal of the American Chemical Society, 2012, doi:10.1021/ja309386e)."], "notes_on_the_results": {"notes": ["Relaxed Cs₄Ge(P₂Se₆)₂: space group Pca2_1, 84 atoms in the primitive cell, 31.37 Å³ per atom, 4.22 g/cm³", "Neighbours: Cs1 and Cs2 have 10 Se at 3.62 to 4.31 Å [2 more Se at 4.48 to 4.56 Å]. Cs3 has 10 Se at 3.51 to 4.12 Å, 1 Cs at 4.00 Å and 1 Ge at 4.07 Å [1 more Se at 4.88 Å]. Cs4 has 11 Se at 3.54 to 4.26 Å, 1 Cs at 4.00 Å and 1 Ge at 4.11 Å. Ge has 4 Se (1 at 2.40, 2 at 2.41 and 1 at 2.42 Å) [GeSe₄ tetrahedron, angles 100 to 121°]. P1, P2, P3 and P4 have 3 Se at 2.15 to 2.38 Å and 1 P at 2.29 Å. Se1, Se3, Se8 and Se12 have 1 P at 2.15 to 2.18 Å and 4 Cs at 3.54 to 4.31 Å. Se2, Se4, Se5 and Se11 have 1 P at 2.34 to 2.38 Å, 1 Ge at 2.40 to 2.42 Å (P–Se–Ge 91 to 99°) and 3 Cs at 3.59 to 4.26 Å. Se6, Se9 and Se10 have 1 P at 2.16 to 2.18 Å and 3 Cs at 3.51 to 3.85 Å. Se7 has 1 P at 2.16 Å and 4 Cs (3 at 3.54 to 3.71 and 1 at 4.21 Å). The shortest Cs–P distance is 3.85 Å.", "Formation energy: −0.576 eV per atom, from bcc Cs (space group Im-3m), Ge (space group Fd-3m), black P (space group Cmce; measured enthalpies usually start from red P or else from white P, which lies higher) and trigonal Se (space group P3_121).", "Magnetism: no moments survive from a start with parallel spins.", "Band gap (optB86b-vdW): 1.08 eV, direct, at Γ."]}, "run_times": {"this_calculation": ["The learned potential PET-MAD, first guess at the structure, which DFT may not use (84 atoms): 18 s on 4 vCPUs (Intel Xeon).", "VASP, optB86b-vdW single point, 2 runs (84 atoms): 26 min (4 k-points, spin-polarised, light settings) and 33 min (8 k-points) on 32 vCPUs.", "The learned potential PET-OMat, finite-difference Hessian to precondition DFT's relaxation (84 atoms): 24 s on 4 vCPUs (Intel Xeon).", "VASP, optB86b-vdW relaxation (84 atoms, 4 k-points, 6 steps): 89 min on 32 vCPUs (Intel Xeon).", "VASP, optB86b-vdW single point with band energies (84 atoms, 6 k-points, bands at 63 k-points): 2.6 h on 32 vCPUs (Intel Xeon).", "Together these used 160 vCPU-hours."]}}